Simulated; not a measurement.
{"formula": "ScPd5S", "space_group": "P4/mmm", "property": "surface energy and work function", "of": {"face": "(1 0 1)", "terminations": ["Pd, with Pd at 0.74 Å and Pd at 0.99 Å beneath it as cut", "Pd, with Pd at 0.25 Å and ScS at 0.99 Å beneath it as cut"]}, "method": {"name": "r²SCAN on a slab", "program": "dft", "known_error": "In our r²SCAN tests, work functions were 0.2 eV too low on average and up to 0.7 (37 faces of 16 crystals), and five elements' mean surface energies within 21% of measurement; compounds' are untested."}, "notes": ["The surface stress is rough: in our test on one face of a metal, it went from 0.8 to 1.9 N/m with the mesh and the thickness.", "The cut breaks 28.3 Pd–Pd (2.81 to 2.95 Å), 12.6 Sc–Pd (2.81 to 2.82 Å) and 6.3 Pd–S (2.48 Å) bonds per nm², for the two new faces together.", "The slab's two sides differ, so its energy and stress are their means, and any pair of numbers is in the order of the terminations.", "The slab is bare and stoichiometric. A learned potential (PET-OMat) chose its cut and starting positions, from which r²SCAN relaxed it, with its middle held. A reconstruction may have been missed, and no other thickness was tried."], "values": {"mean_surface_energy_J_per_m2": 1.39, "work_function_eV": [4.28, 4.29], "mean_tensile_surface_stress_averaged_over_directions_N_per_m": 0.6, "outer_atoms_move_out_from_slab_middle_A": [{"Pd": -0.23}, {"Pd": -0.14}]}, "structure": {"cell": {"a": 3.989, "c": 6.898}, "sites": [["Sc", "1a", 0, 0, 0], ["Pd", "1c", 0.5, 0.5, 0], ["Pd", "4i", 0, 0.5, 0.2862], ["S", "1d", 0.5, 0.5, 0.5]], "relaxed_in": "r²SCAN", "starting_structure": "a calculated one, made by putting other elements into a structure from the Materials Project or the Crystallography Open Database and relaxing it with the learned potential PET-OMat", "slab": {"atoms": 28, "thickness_A": 13.8, "surface_cell": {"a": 3.99, "b": 7.97, "gamma": 90.0}}}, "ground_state": {"method": "r²SCAN", "program": "dft", "energy_above_hull_meV_per_atom": 71, "magnetic_order": "none"}, "notes_on_the_results": {"notes": ["Another cut of this face gives 1.38 J/m²."]}, "run_times": {"this_property": ["The learned potential PET-OMat, first guess at the structure, which DFT may not use (7 atoms): 11 s on 4 vCPUs (AMD EPYC).", "The learned potential PET-OMat, screening and relaxations of candidate slabs, 3 runs (at most 112 atoms): from 42 s (1 face) to 2.9 min (13 faces) on 16 vCPUs, summing to 4.3 min.", "r²SCAN relaxation in a fixed cell, 5 runs (cell with vacuum): from 38 s (28 atoms, 49 k-points, 4 steps) to 1.9 min (28 atoms, 60 k-points, 5 steps) on 16 vCPUs, summing to 5.7 min.", "r²SCAN single point, 8 runs: from 10 s (14 atoms, 10×10×10 k-mesh) to 2.8 min (56 atoms, 56 k-points, cell with vacuum) on 16 vCPUs, summing to 8.4 min.", "r²SCAN single point, 2 runs (7 atoms): 76 s (1,904 k-points) and 1.9 min (1,862 k-points) on 4 vCPUs (Intel Xeon).", "Together these used 5.1 vCPU-hours.", "These runs were for 5 cuts of its faces together."]}}